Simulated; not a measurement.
{"film": "amorphous InGaZnO₄ (cooled at 3 K/ps)", "defect": "one added H", "method": "Plane-wave PAW DFT in VASP 6.6.1, with the potentials In_d, Ga_d_GW, Zn, O and H, at 450 eV, in a periodic amorphous cell of about 72 metal atoms, made self-consistent at the one k-point (¼, ¼, ¼). Each run begins with a rough one in PBEsol, which in a charged cell gives a BRMIX warning, as it starts from neutral atoms. Every run is a single point at a structure that r²SCAN relaxed in our DFT code, in a cell that a learned potential had quenched. A defect's structure is a minimum from a search about one site. It needn't be the lowest there, nor its charge the stable one. The cell has one defect for about 100 O, and a uniform background cancels any charge. Its O are matched to the perfect film's by the least movement, which also names any vacant site, and a distance from the defect is from the nearest of that site and its H. r²SCAN and LAK are meta-GGAs, and HSE06 is a screened hybrid. A quadrupole coupling, as NMR sees it, is C_Q = eQV_zz/h, where V_zz is the largest principal value in size of the electric field gradient at the nucleus, with the atoms at rest and no spin. η is that tensor's asymmetry, from 0 to 1, and near 1 the sign of C_Q means little. Q is 2.85783 for ²H, −25.58 for ¹⁷O, 772 for ¹¹⁵In, 107 for ⁷¹Ga and 122 for ⁶⁷Zn, in mb (Pyykkö, Mol. Phys. 116, 1328, 2018), the last good to 8%. The cores are frozen, so their polarisation is left out. The atoms described are any H, any hydroxyl's O, the nearest metal to any H on metal and, where electrons are trapped, the nearby metal or pair of metals whose spheres gain most s electrons in r²SCAN. Beside an H, those must also match the metals that hold the electrons in our DFT code. If that leaves no O or no metal, the most changed one is added, which is that within 4 Å whose 1s level the defect moves most, up or down. In, Ga and Zn count as bonded to O within 2.65, 2.35 and 2.5 Å, and to H within 2.45, 2.2 and 2.25, and H to O within 1.3.", "film's_making": "The film is modelled by 8 cubic, periodic and stoichiometric cells of 168 atoms, with no surface and no hydrogen of their own. A learned potential cooled each from a melt, at 3 K/ps from 1,900 to 700 K, at no pressure. r²SCAN relaxed the cells to zero pressure, though a cube keeps a shear stress of about 1 GPa, and aged them: it put a vacancy (neutral, and +2) or a proton at each O, or a hydride beside each metal atom, relaxed, undid that and relaxed again, and kept any form that was over 0.04 eV lower with no O–O or metal–metal bond. A wider search can still find lower ones. A sputtered or ALD film isn't made so, and its structure may differ.", "known_errors": "Against PySCF's r²SCAN with all electrons in 11 small molecules, the gradients at In, Ga and Zn were on average 10 to 12% too small with the usual potentials, and 2 to 4% with semicore ones, which free the next s and p shells. With either they were about 4% too small at O, and 3% too large at H. In four cells of amorphous InGaZnO₄, semicore potentials raised In's by 10%, Ga's by 9% and Zn's by 4%. No value here is corrected for that. In five defects' cells with the usual potentials, a cutoff of 600 eV or four k-points moved an element's in r²SCAN by under 1% on average. No larger cell was tried, and no second code has repeated a film.", "lab_check": "Against seven measured couplings of Zn, Ga and O in crystalline oxides and hydroxides, r²SCAN's median miss was 20%, which misses our bar of 15%, LAK's 20% and HSE06's 18%. r²SCAN's were 20 to 26% too small at three Ga, 43% at the one Zn, and up to 17% too large at three O. With semicore potentials, which we tried afterwards, its median miss was 18%. We found none at In or H, or in a film.", "series": "Quadrupole couplings: added H atoms in amorphous InGaZnO₄ (cooled at 3 K/ps)", "cell": {"name": "cell 6, site 88", "atoms_with_no_defect": "In24 Ga24 Zn24 O96", "side_Å": 12.9, "film's_density_g/cm³": 5.88}, "charge": "−1", "hydrogen_is": "a hydroxyl", "atoms_within_4_Å_of_the_defect_or_described_below,_by_their_numbers_in_this_cell,_xyz_in_Å": "H 168: 0.00 0.00 0.00; O 164: 0.04 0.87 0.54; O 125: -0.42 -1.29 -0.72; Ga 31: -0.05 0.08 2.27; Zn 59: -2.19 -0.91 0.03; Zn 63: -1.32 2.06 -0.38; Zn 65: 1.75 1.85 -0.31; O 97: 1.84 0.50 -1.74; O 166: -1.47 -1.01 1.90; In 20: 0.09 -0.42 -2.59; O 103: 1.47 -0.96 2.11; In 21: 0.56 -2.64 0.82; O 159: -2.89 0.92 -0.33; O 88: 0.26 3.06 -1.03; O 123: -1.48 1.14 -2.70; O 156: 2.53 1.65 1.51; Ga 47: 3.07 -0.07 1.97; O 76: -1.05 3.42 1.24; O 98: -0.50 1.28 3.58", "about_this_form": ["In r²SCAN this form's highest filled level lies over the conduction edge or within 0.3 eV of it, so in a larger cell the band may take its electrons.", "Its H is bonded as at charge +1, and metals nearby trap the two further electrons. Except in Ga-rich films with no In, such forms nearly always lie over their site's form at +1 in HSE06, even with the Fermi level at the conduction edge."], "nuclei": [{"nucleus": "²H of atom 168", "is": "a hydroxyl's H", "neighbours_(and_how_many_O_each_metal_has)": "nearest O at 1.022 and 1.54 Å; its O has Ga at 1.90 Å (4 O), Zn at 2.03 Å (4 O), Zn at 2.15 Å (5 O)", "C_Q_MHz": {"r²SCAN": 0.142, "LAK": 0.136, "HSE06": 0.142}, "η": {"r²SCAN": 0.14, "LAK": 0.15, "HSE06": 0.14}}, {"nucleus": "¹⁷O of atom 164", "is": "a hydroxyl's O", "neighbours_(and_how_many_O_each_metal_has)": "Ga at 1.90 Å (4 O), Zn at 2.03 Å (4 O), Zn at 2.15 Å (5 O); H at 1.022 Å", "from_the_defect_Å": 1.02, "in_the_perfect_film": "Ga at 1.82 Å (4 O), Zn at 1.98 Å (4 O), Zn at 2.02 Å (5 O), Zn at 2.11 Å (5 O)", "moved_from_there_Å": 0.8, "in_the_perfect_film_in_r²SCAN": {"C_Q_MHz": -2.42, "η": 0.95}, "C_Q_MHz": {"r²SCAN": 3.85, "LAK": -4.0, "HSE06": 3.89}, "η": {"r²SCAN": 0.91, "LAK": 0.96, "HSE06": 0.87}}, {"nucleus": "¹¹⁵In of atom 21", "is": "a metal with a share of the trapped electrons", "neighbours": "O at 2.27, 2.31 and 2.37 Å; nearest metal Zn at 3.00 Å", "from_the_defect_Å": 2.82, "in_the_perfect_film": "O at 2.09, 2.16, 2.17, 2.17 and 2.20 Å; nearest metal Zn at 2.91 Å", "moved_from_there_Å": 1.12, "s_electrons_gained_in_r²SCAN": 0.32, "in_the_perfect_film_in_r²SCAN": {"C_Q_MHz": 296, "η": 0.32}, "C_Q_MHz": {"r²SCAN": 183, "LAK": 179, "HSE06": 187}, "η": {"r²SCAN": 0.56, "LAK": 0.56, "HSE06": 0.57}}], "other_atoms_within_4_Å": {"columns": "the atom (and its neighbours), its distance from the defect in Å, C_Q in MHz in the perfect film in r²SCAN, the same here in r²SCAN, LAK and HSE06, and η here in r²SCAN", "rows": ["O 125 (In2Zn) 1.54 5.46 3.55 3.28 3.64 0.85", "Ga 31 (4 O) 2.27 16.6 15.2 15.3 15.9 0.78", "Zn 59 (4 O) 2.37 -12.1 -11.3 -11.5 -11.9 0.64", "Zn 63 (4 O) 2.48 -23.9 -26.3 -26.8 -27.5 0.29", "Zn 65 (5 O) 2.57 12.1 -9.4 -9.6 -9.8 0.47", "O 97 (InGaZn) 2.58 4.41 5.17 4.80 5.42 0.15", "O 166 (InGaZn) 2.61 4.89 3.93 3.66 4.30 0.75", "In 20 (5 O) 2.63 -244 -215 -215 -230 0.50", "O 103 (InGa2) 2.75 5.62 5.28 4.90 5.42 0.59", "O 159 (GaZn2) 3.05 4.76 4.30 4.12 4.37 0.57", "O 88 (In2Zn2) 3.24 2.97 2.19 1.96 2.36 0.84", "O 123 (In2Ga) 3.28 4.01 2.92 2.76 3.08 0.63", "O 156 (Ga2Zn) 3.37 5.20 4.65 4.30 4.86 0.26", "Ga 47 (4 O) 3.65 -8.2 10.9 10.9 11.3 0.70", "O 76 (InZn3) 3.78 2.65 2.26 2.17 2.33 0.83", "O 98 (Ga2Zn2) 3.84 3.37 3.94 3.66 4.09 0.59"]}, "run_times": ["r²SCAN ground state, with core levels and field gradients, in VASP, 2 runs (168 to 169 atoms): 799 to 876 s each on 16 vCPUs (AMD EPYC, Intel Xeon).", "LAK ground state, with core levels and field gradients, in VASP (169 atoms): 740 s on 16 vCPUs (AMD EPYC).", "HSE06 ground state, with core levels and field gradients, in VASP (169 atoms): 2,740 s on 16 vCPUs (Intel Xeon)."]}